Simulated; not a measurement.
{"formula": "Pd4Au5Zn", "space_group": "P4/mmm", "property": "relaxed structure and formation energy", "method": {"name": "r²SCAN", "program": "dft", "known_error": "On alloys and other crystals with few anions or none in our tests, it missed measured formation enthalpies by 0.05 eV per atom and volumes by 1.5% on average. Its competing phases and elements may have used any of our builds. Put on one zero, their energies agreed within 0.13 meV per atom in nine of ten, but about one magnetic run in fifty ended in another state."}, "notes": ["A learned potential took the relaxation's first steps, and DFT finished it. No distortion of lower symmetry was looked for, except any that an order of spins or orbitals brings, so the crystal may be unstable against one.", "The values with spin–orbit coupling rest on a further run, with no atom moved. All the others leave it out.", "The hull is built from a list of measured and predicted phases of these elements, in the same method. Most of those were relaxed by a learned potential and then loosely by DFT, which in a few left the potential's cell as it was.", "In our tests the cohesive energies of 22 transition metals missed by 0.4 eV per atom on average, and a compound carries its elements' errors in proportion.", "The states at the Fermi level are averaged over about 0.1 eV.", "A label such as Pd1 counts that element's sites, in the structure's order.", "The formation energy is relative to fcc Pd (ferromagnetic in r²SCAN, unlike the real metal; the moments lower that metal by about 10 meV per Pd atom), fcc Au and hcp Zn.", "Our list of phases has no other structure of this formula, so none was compared."], "structure": {"cell": {"a": 2.958, "c": 18.328}, "sites": [["Pd", "2g", 0, 0, 0.1017], ["Pd", "2g", 0, 0, 0.305], ["Au", "1c", 0.5, 0.5, 0], ["Au", "2h", 0.5, 0.5, 0.2031], ["Au", "2h", 0.5, 0.5, 0.4073], ["Zn", "1b", 0, 0, 0.5]], "relaxed_in": "r²SCAN", "before_relaxation": {"source": "a calculated one from the Alexandria database", "space_group": "P4/mmm", "cell": {"a": 2.922, "c": 19.341}, "sites": [["Pd", "2g", 0, 0, 0.1019], ["Pd", "2g", 0, 0, 0.3052], ["Au", "1c", 0.5, 0.5, 0], ["Au", "2h", 0.5, 0.5, 0.2034], ["Au", "2h", 0.5, 0.5, 0.4069], ["Zn", "1b", 0, 0, 0.5]]}}, "values": {"formation_energy_eV_per_atom": -0.142, "energy_above_hull_meV_per_atom": 80, "cohesive_energy_eV_per_atom": 3.64, "band_gap_eV": 0.0, "states_at_fermi_level_per_eV_per_atom": 0.43, "unenhanced_sommerfeld_coefficient_mJ_per_K2_per_mol_of_atoms": 1.01, "density_g_per_cm3": 15.28, "volume_Å3_per_atom": 16.04, "magnetic_order": "none", "formation_energy_with_spin_orbit_eV_per_atom": -0.151, "band_gap_with_spin_orbit_eV": 0.0, "states_at_fermi_level_with_spin_orbit_per_eV_per_atom": 0.44, "dimensions_of_bonding": 3, "is_polar": false, "nearest_neighbours_Å": {"Au–Zn": 2.69, "Pd–Au": 2.8}, "neighbours": {"Pd1": "8 Au at 2.80 Å and 4 Pd at 2.96 Å [cuboctahedron]", "Pd2": "8 Au (4 at 2.80 and 4 at 2.81 Å) and 4 Pd at 2.96 Å [cuboctahedron]", "Au1": "8 Pd at 2.80 Å and 4 Au at 2.96 Å [cuboctahedron]", "Au2": "8 Pd at 2.80 Å and 4 Au at 2.96 Å [cuboctahedron]", "Au3": "4 Zn at 2.69 Å, 4 Pd at 2.81 Å and 4 Au at 2.96 Å", "Zn": "8 Au at 2.69 Å and 4 Zn at 2.96 Å [cuboctahedron]"}, "shortest_distances_of_other_pairs_Å": {"Pd–Zn": 3.57}, "lowest_mixture_of_other_formulas": [{"formula": "Pd4Au7", "space_group": "P-1", "share_of_atoms": 0.4, "formation_energy_eV_per_atom": -0.107, "structure_is_by_analogy": true}, {"formula": "Pd2AuZn", "space_group": "P4/mmm", "share_of_atoms": 0.4, "formation_energy_eV_per_atom": -0.401, "structure_is_from": "Alexandria"}, {"formula": "Pd3Au8", "space_group": "C2/m", "share_of_atoms": 0.2, "formation_energy_eV_per_atom": -0.099, "structure_is_from": "Alexandria"}], "energy_above_that_mixture_meV_per_atom": 80}, "notes_on_the_results": {"notes": ["No lower state came from starting with parallel spins."]}, "run_times": {"relaxation_and_ground_state": ["The learned potential PET-MAD, first guess at the structure, which DFT may not use (10 atoms): 11 s on 4 vCPUs (AMD EPYC).", "r²SCAN single point, 5 runs (10 atoms): from 6 s (196 k-points, light settings) to 21 s (196 k-points, spin-polarised, light settings) on 4 vCPUs, summing to 76 s.", "r²SCAN relaxation (10 atoms, 242 k-points, 5 steps): 31 s on 4 vCPUs (Intel Xeon).", "r²SCAN relaxation (10 atoms, 576 k-points, 5 steps): 15 s on 16 vCPUs (Intel Xeon).", "r²SCAN single point with band energies (10 atoms, 507 k-points, bands at 155 k-points): 17 s on 16 vCPUs (Intel Xeon).", "r²SCAN single point with density of states (10 atoms, 162 k-points, 1,296-point k-mesh for the density of states): 29 s on 4 vCPUs (Intel Xeon).", "r²SCAN+SOC single point with density of states (10 atoms, 162 k-points, 1,296-point k-mesh for the density of states): 39 s on 16 vCPUs (Intel Xeon).", "Together these used 29 vCPU-minutes."]}}